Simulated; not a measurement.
{"formula": "MgHg2S3", "space_group": "Imm2", "property": "point defect", "of": {"defect": "Hg on Mg's site"}, "method": {"name": "r²SCAN+rVV10 supercell at one k-point, searched from several starting structures in PBEsol, corrected for its size, and set against HSE06's band edges", "program": "VASP 6.6.1, with our DFT code for the band edges and the permittivity, and pydefect 0.10.1 for the correction"}, "notes": ["Charges from +2 to −2 were calculated, in a supercell of 48 atoms whose images lie 10.1 Å apart. There, at one mean-value k-point, away from Γ, VASP relaxed 16 defect structures with PBEsol, and then, with r²SCAN+rVV10, the best at each charge that the defect held. A relaxation stops, often at its first step in the second functional, once it is predicted to gain under 4 meV more in the first or 8 meV in the second, and that gain is counted. One that runs out of steps may have up to 50 meV left. The size correction (after Kumagai and Oba) uses a static permittivity of 13.0 to 15.6 by axis.", "The remaining notes are on the crystal's structure and ground state.", "Without spin–orbit coupling, a narrow gap in r²SCAN+rVV10 of a compound of Sb, Te, Hg or Tl can be too wide as well as too narrow."], "caution": "Some of these results are doubtful; see the notes after them.", "structure": {"cell": {"a": 4.125, "b": 12.313, "c": 5.781}, "sites": [["Mg", "2a", 0, 0, 0], ["Hg", "4d", 0, 0.3348, 0.0057], ["S", "2b", 0, 0.5, 0.2739], ["S", "4d", 0, 0.161, 0.2455]], "relaxed_in": "r²SCAN+rVV10", "starting_structure": "a calculated one from the Alexandria database"}, "values": {"host_band_gap_eV": 1.54, "stable_charges": [2, 0], "further_charges_may_be_stable": true, "transition_levels": [{"charges": "+2/0", "above_valence_band_eV": 0.09, "below_conduction_band_eV": 1.45}], "formation_energy_with_fermi_level_at_valence_band_top_eV": {"+2": -0.16, "0": 0.01}, "formation_energy_with_fermi_level_in_mid_gap_eV": 0.01, "growth_for_these_energies": {"favours_the_defect": "most", "chemical_potentials_from_elements_at_0_K_eV": {"Hg": -0.48, "Mg": -3.4}, "in_equilibrium_with": ["the phases into which the crystal would decompose, in its place", "solid HgS from the Materials Project", "solid MgS from the Materials Project"]}}, "ground_state": {"method": "r²SCAN+rVV10", "program": "our DFT code", "energy_above_hull_meV_per_atom": 54, "magnetic_order": "none"}, "notes_on_the_results": {"notes": ["Aligned by the mean electrostatic potential, HSE06's valence-band top lies 0.36 eV below r²SCAN+rVV10's, and its conduction-band bottom 0.25 eV above r²SCAN+rVV10's, whose gap is 0.93 eV with the supercell's settings. These values leave out spin–orbit coupling, which narrows the ground state's gap by 0.02 eV. Unless it is said below, a deep level stays put while those edges move, so its depth changes by that edge's shift.", "The level (+2/0) takes more than one electron at once, and there the charge +1 lies at most 0.09 eV higher (which is what a free hole adds to the charge of 0), so the size of any negative U isn't known.", "At a charge of 0, it has 4 S at 2.56 Å, where Mg had 4 S at 2.44 Å. At a charge of +2, it has 3 S at 2.38 to 2.84 Å, where Mg had 4 S at 2.44 Å (of which 1 S is now 3.05 Å away), and lies 1.1 Å off the site, and 2 S atoms have moved 0.8 to 1.1 Å off their sites, and two S have formed a bond of 2.10 Å.", "These energies put the crystal 54 meV per atom above its competing phases of other formulas, so it is taken as level with them, which narrows the chemical potentials' range or fixes them.", "That near the valence-band top, and at so high a charge, (+2/0) may not lie in the gap at all, given the error of the correction for the cell's size.", "With the Fermi level less than 0.08 eV above the valence-band top its energy is below zero, so it would form until it had pushed the Fermi level back. No growth is in equilibrium with so unstable a crystal. Its own atoms' chemical potentials are on average 0.05 eV higher than those that are used, and one element's may be many times that, which would shift the formation energies, but not the levels.", "The level (+2/0) lies inside r²SCAN's own valence band, and would leave the gap if it moved with that edge to HSE06's. An electron that might trap itself beside it wasn't sought. This Hg has no valence electron left to give once the defect's charge is 0, so at +2 the further holes are on the host's atoms. Only the nearest neighbours are listed, so longer bonds may be left out.", "Another form of this crystal is 1 meV per atom lower, so this one may be unstable to a distortion that this supercell can't hold."], "on_the_method": {"known_error": "This sort of defect wasn't checked systematically, but donors' levels deeper than 0.1 eV were 0.4 eV from measured ones on average, and anion vacancies' 0.6 eV; formation energies were 0.5 eV off for Schottky and Frenkel pairs, nearly all in halides, and a like calculation of neutral oxygen vacancies was 0.8 eV off."}}, "run_times": {"this_property": ["Our DFT code, r²SCAN single point, 2 runs (6 atoms): 4 s (64 k-points) and 12 s (243 k-points) on 4 vCPUs (Intel Xeon 6975P-C).", "Our DFT code, r²SCAN single point with band energies (6 atoms, 144 k-points, bands at 162 k-points): 7 s on 16 vCPUs (AMD EPYC).", "Our DFT code, r²SCAN single point with band energies (6 atoms, 144 k-points, bands at 4 k-points): 7 s on 4 vCPUs (Intel Xeon Platinum 8488C).", "Our DFT code, HSE06 single point (6 atoms, 135 k-points): 48 s on 16 vCPUs (AMD EPYC).", "Our DFT code, r²SCAN single point with band energies (6 atoms, 135 k-points, bands at 4 k-points): 10 s on 4 vCPUs (AMD EPYC).", "Our DFT code, r²SCAN DFPT Γ-point phonons, permittivity and Born charges with their ground state (6 atoms, 144 k-points, 972-point k-mesh for the density and further k-points of its own for the field's response): 58 s on 16 vCPUs (AMD EPYC).", "pydefect, finite-size charge corrections, 14 runs: 2 to 3 s each on 4 vCPUs (AMD EPYC), summing to 38 s.", "Its runs, timed or not, include those on the perfect crystal, and any on an element, but not those behind its hull of competing phases."]}}